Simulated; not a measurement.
{"formula": "KNiCl3", "space_group": "P6_3cm", "property": "phonon spectrum", "method": {"name": "harmonic phonons by finite displacements in r²SCAN+U", "program": "The DFT code for the forces and phonopy 4.13 for the interpolation, with our own scripts for the force constants and sums", "known_error": "In our tests of r²SCAN on magnetic insulators, mostly with a U, the highest optical frequency at Γ, without any longitudinal shift, was typically 1% from the measured one and at worst 35% (17 crystals), and the entropy, which lacks the spins' part, up to 22% too low (4)."}, "notes": ["The force constants are from frozen waves at 4 distinct wavevectors, on a superlattice that is at least 11 Å across.", "Its magnetic state has less symmetry than its space group, as has any distortion that comes with it, which can split modes, and where it makes two kinds of one named point, the softer is listed.", "The LO–TO splitting is from Born charges and ε∞ found by perturbation theory with PBEsol+U, on the crystal as relaxed in PBEsol+U, with a U of 6.2 eV on Ni, so the longitudinal modes and the highest frequency are less sure than the rest.", "The sums over the modes are given whether or not the crystal survives to each temperature, and leave out anharmonicity, thermal expansion and the spins' part.", "An instability between the calculated wavevectors could be missed, as could a weak one to a uniform strain.", "The Debye temperature is that of a Debye spectrum with the same mean frequency, and can lie far from the usual one, which rests on the sound waves.", "The dispersion's lines are in the reciprocal axes of the conventional cell, and run from Γ up to the wave that doubles the primitive cell. A point with * is interpolated, which is least sure for the lowest branches, and can make a real mode imaginary. At ζ = 0 the longitudinal modes have their shift for that direction. The moments make some equivalent directions unlike. Each line is only one of those, and its indices don't say which.", "The remaining notes are on the crystal's structure and ground state.", "In our tests on five chlorides and bromides, the gap in r²SCAN with a U was up to 1.5 eV too narrow.", "r²SCAN+U can choose the wrong magnetic order, or give one to a crystal that really has none."], "caution": "Some of these results are doubtful; see the notes after them.", "structure": {"cell": {"a": 11.813, "c": 5.988}, "sites": [["K", "6c", 0.3355, 0, 0], ["Ni", "2a", 0, 0, 0.1587], ["Ni", "4b", "1/3", "2/3", 0.3157], ["Cl", "6c", 0.1604, 0, 0.4058], ["Cl", "12d", 0.1737, 0.5056, 0.5677]], "relaxed_in": "r²SCAN+U (U = 2.4 eV on Ni)", "starting_structure": "a measured one from the Crystallography Open Database"}, "values": {"has_imaginary_modes": null, "highest_frequency_cm-1": 290, "optical_frequencies_at_gamma_cm-1": [11, 18, 37, 41, 46, 51, 51, 52, 52, 55, 55, 61, 61, 61, 64, 71, 79, 79, 80, 80, 93, 94, 94, 95, 95, 107, 110, 116, 117, 122, 127, 127, 132, 132, 134, 134, 136, 136, 137, 137, 137, 137, 139, 139, 140, 140, 144, 144, 170, 170, 171, 171, 173, 173, 187, 188, 192, 195, 196, 198, 199, 199, 200, 200, 201, 201, 203, 203, 205, 205, 207, 207, 231, 233, 235, 255, 255, 271, 273, 274, 274, 274, 274, 274, 276, 279, 290], "frequencies_at_zone_boundary_cm-1": {"M": [17, 19, 29, 30, 30, 32, 37, 37, 42, 49, 50, 52, 54, 55, 57, 57, 64, 70, 71, 75, 76, 83, 91, 93, 93, 93, 96, 110, 111, 112, 115, 117, 120, 128, 129, 130, 132, 134, 135, 135, 135, 137, 137, 137, 138, 139, 139, 141, 144, 144, 145, 167, 169, 170, 172, 174, 176, 188, 189, 190, 195, 195, 196, 197, 198, 200, 200, 201, 201, 202, 203, 205, 208, 209, 218, 232, 232, 235, 256, 257, 258, 273, 273, 275, 275, 282, 283, 284, 284, 287], "A": [45, 45, 45, 45, 59, 59, 60, 60, 60, 60, 67, 67, 67, 67, 76, 76, 76, 76, 77, 77, 80, 80, 83, 83, 83, 83, 89, 89, 93, 93, 97, 97, 100, 100, 100, 100, 129, 129, 132, 132, 135, 135, 153, 153, 153, 153, 155, 155, 155, 155, 157, 157, 157, 157, 177, 177, 177, 177, 181, 181, 181, 181, 185, 185, 185, 185, 231, 231, 231, 231, 234, 234, 234, 234, 240, 240, 242, 242, 252, 252, 252, 252, 254, 254, 263, 263, 266, 266, 283, 283], "L": [46, 46, 48, 48, 50, 50, 59, 59, 64, 64, 65, 65, 67, 67, 73, 73, 77, 77, 78, 78, 80, 80, 82, 82, 84, 84, 91, 91, 94, 94, 96, 96, 98, 98, 100, 100, 130, 130, 131, 131, 134, 134, 152, 152, 153, 153, 155, 155, 157, 157, 157, 157, 158, 158, 177, 177, 178, 178, 179, 179, 183, 183, 183, 183, 186, 186, 232, 232, 232, 232, 233, 233, 239, 239, 240, 240, 241, 241, 248, 248, 249, 249, 251, 251, 268, 268, 274, 274, 275, 275]}, "dispersion_cm-1": {"(ζ, 0, 0)": {"ζ = 0": [0, 0, 0, 11, 18, 37, 41, 46, 51, 52, 52, 55, 55, 58, 61, 61, 61, 64, 71, 79, 79, 80, 88, 93, 94, 95, 95, 107, 110, 113, 116, 117, 122, 127, 127, 132, 132, 134, 134, 136, 137, 137, 137, 137, 137, 139, 139, 140, 140, 144, 146, 170, 170, 171, 171, 173, 175, 187, 188, 192, 195, 196, 198, 199, 199, 201, 201, 201, 201, 203, 203, 205, 205, 207, 207, 231, 233, 235, 255, 271, 273, 273, 273, 274, 274, 274, 276, 279, 281, 290], "ζ = 1/4*": [11, 16, 18, 21, 28, 34, 39, 43, 45, 46, 51, 53, 53, 57, 58, 63, 64, 66, 72, 76, 77, 82, 89, 93, 93, 94, 95, 108, 110, 112, 116, 117, 121, 127, 129, 131, 131, 134, 134, 135, 136, 137, 137, 137, 137, 139, 139, 141, 142, 144, 146, 168, 169, 171, 172, 174, 176, 187, 189, 191, 195, 196, 197, 198, 198, 200, 200, 201, 202, 202, 203, 205, 205, 210, 213, 231, 233, 235, 255, 263, 263, 272, 274, 274, 277, 278, 281, 283, 283, 288], "ζ = 1/2": [17, 19, 29, 30, 30, 32, 37, 37, 42, 49, 50, 52, 54, 55, 57, 57, 64, 70, 71, 75, 76, 83, 91, 93, 93, 93, 96, 110, 111, 112, 115, 117, 120, 128, 129, 130, 132, 134, 135, 135, 135, 137, 137, 137, 138, 139, 139, 141, 144, 144, 145, 167, 169, 170, 172, 174, 176, 188, 189, 190, 195, 195, 196, 197, 198, 200, 200, 201, 201, 202, 203, 205, 208, 209, 218, 232, 232, 235, 256, 257, 258, 273, 273, 275, 275, 282, 283, 284, 284, 287]}, "(ζ, ζ, 0)": {"ζ = 0": [0, 0, 0, 11, 18, 37, 41, 46, 51, 52, 52, 55, 55, 58, 61, 61, 61, 64, 71, 79, 79, 80, 88, 93, 94, 95, 95, 107, 110, 113, 116, 117, 122, 127, 127, 132, 132, 134, 134, 136, 137, 137, 137, 137, 137, 139, 139, 140, 140, 144, 146, 170, 170, 171, 171, 173, 175, 187, 188, 192, 195, 196, 198, 199, 199, 201, 201, 201, 201, 203, 203, 205, 205, 207, 207, 231, 233, 235, 255, 271, 273, 273, 273, 274, 274, 274, 276, 279, 281, 290], "ζ = 1/3*": [18, 19, 29, 30, 30, 33, 33, 39, 39, 52, 53, 53, 55, 55, 58, 58, 61, 65, 69, 75, 75, 84, 93, 93, 94, 94, 94, 111, 111, 112, 116, 117, 117, 128, 128, 129, 133, 133, 134, 134, 136, 136, 137, 138, 138, 139, 140, 140, 143, 144, 144, 168, 169, 169, 173, 173, 176, 189, 189, 189, 194, 195, 195, 197, 197, 198, 201, 201, 201, 202, 204, 204, 212, 212, 214, 232, 232, 235, 256, 256, 256, 274, 274, 274, 278, 278, 278, 287, 287, 287], "ζ = 1/2": [17, 19, 29, 30, 30, 32, 37, 37, 42, 49, 50, 52, 54, 55, 57, 57, 64, 70, 71, 75, 76, 83, 91, 93, 93, 93, 96, 110, 111, 112, 115, 117, 120, 128, 129, 130, 132, 134, 135, 135, 135, 137, 137, 137, 138, 139, 139, 141, 144, 144, 145, 167, 169, 170, 172, 174, 176, 188, 189, 190, 195, 195, 196, 197, 198, 200, 200, 201, 201, 202, 203, 205, 208, 209, 218, 232, 232, 235, 256, 257, 258, 273, 273, 275, 275, 282, 283, 284, 284, 287]}, "(0, 0, ζ)": {"ζ = 0": [0, 0, 0, 11, 18, 37, 41, 46, 51, 51, 52, 52, 55, 55, 61, 61, 61, 71, 79, 79, 79, 80, 80, 93, 94, 94, 95, 95, 107, 110, 117, 118, 122, 127, 127, 132, 132, 134, 134, 136, 136, 137, 137, 137, 137, 139, 139, 140, 140, 144, 144, 170, 170, 171, 171, 173, 173, 187, 188, 192, 195, 197, 199, 199, 201, 201, 201, 201, 203, 203, 205, 205, 207, 207, 231, 233, 235, 255, 255, 261, 271, 273, 273, 274, 274, 274, 274, 276, 279, 290], "ζ = 1/4*": [24, 24, 44, 50, 50, 51, 51, 51, 52, 52, 58, 59, 60, 60, 71, 72, 73, 75, 77, 77, 79, 79, 82, 93, 93, 94, 96, 96, 98, 99, 99, 101, 106, 106, 108, 108, 110, 113, 116, 141, 141, 143, 143, 147, 147, 156, 156, 159, 159, 160, 160, 169, 170, 173, 174, 174, 174, 174, 177, 177, 182, 182, 187, 187, 189, 189, 216, 218, 218, 218, 220, 220, 220, 220, 238, 241, 243, 249, 249, 260, 264, 264, 265, 265, 267, 270, 270, 272, 279, 288], "ζ = 1/2": [45, 45, 45, 45, 59, 59, 60, 60, 60, 60, 67, 67, 67, 67, 76, 76, 76, 76, 77, 77, 80, 80, 83, 83, 83, 83, 89, 89, 93, 93, 97, 97, 100, 100, 100, 100, 129, 129, 132, 132, 135, 135, 153, 153, 153, 153, 155, 155, 155, 155, 157, 157, 157, 157, 177, 177, 177, 177, 181, 181, 181, 181, 185, 185, 185, 185, 231, 231, 231, 231, 234, 234, 234, 234, 240, 240, 242, 242, 252, 252, 252, 252, 254, 254, 263, 263, 266, 266, 283, 283]}}, "density_of_states": {"bin_width_cm-1": 20, "percent_of_modes": [0, 3, 10, 9, 11, 7, 5, 11, 9, 8, 5, 7, 6, 7, 2]}, "mean_frequency_cm-1": 149, "mean_frequency_by_element_cm-1": {"K": 78, "Ni": 170, "Cl": 166}, "debye_temperature_of_the_mean_frequency_K": 286, "widest_gap_cm-1": 0, "zero_point_energy_meV_per_atom": 27.7, "vibrational_free_energy_meV_per_atom": {"50 K": 27, "100 K": 22, "200 K": -1, "298 K": -35, "600 K": -182, "1000 K": -436}, "vibrational_entropy_J_per_K_mol_atoms": {"50 K": 5.5, "100 K": 14.5, "200 K": 28.4, "298 K": 37.6, "600 K": 54.5, "1000 K": 67.2}, "isochoric_heat_capacity_J_per_K_mol_atoms": {"50 K": 9.0, "100 K": 17.0, "200 K": 22.3, "298 K": 23.7, "600 K": 24.6, "1000 K": 24.8}, "isochoric_specific_heat_at_298_K_J_per_g_K": 0.58, "mean_on_site_force_constant_N_per_m": {"K": 16, "Ni": 119, "Cl": 67}, "rms_displacement_along_one_axis_at_298_K_Å": null, "rms_displacement_along_one_axis_at_0_K_Å": null, "rms_displacement_by_axis_at_298_K_Å": null}, "ground_state": {"method": "r²SCAN+U", "program": "dft", "energy_above_hull_meV_per_atom": 0, "magnetic_order": "antiferromagnetic"}, "notes_on_the_results": {"notes": ["The mode of 11 cm⁻¹ at Γ is within the calculation's noise of zero, and so might be imaginary.", "The optical frequencies at Γ are without the shift of the longitudinal modes, which takes none above the highest.", "The zone's boundary is listed only where a wave doubles the cell. The softest mode there has 59% of its kinetic energy on Cl and 32% on Ni, and moves the atoms mostly along c.", "The spectrum has no gap wider than 6 cm⁻¹.", "A mode at Γ or on the zone's boundary is too soft, beside the calculation's noise, to be sure of its frequency or that it's real, so the displacements are unsettled and may be far off, and the sums at 50 to 200 K are less sure than the rest.", "The forces are those of its calculated antiferromagnetic order at 0 K.", "The remaining notes are on the crystal's structure and ground state.", "In rougher runs, whose k-points may differ, another magnetic order lies only 2.3 meV per Ni above the one that is given, and has a gap in r²SCAN+U that is about 0.3 eV narrower."]}, "run_times": {"this_property": ["r²SCAN+U single point, 137 runs (spin-polarised): from 63 s (30 atoms, 72 k-points) to 4.9 min (60 atoms, 36 k-points) on 16 vCPUs, summing to 6.6 h.", "PBEsol+U single point (30 atoms, 16 k-points, spin-polarised): 23 s on 4 vCPUs (AMD EPYC).", "PBEsol+U single point (30 atoms, 112 k-points, spin-polarised): 47 s on 16 vCPUs (AMD EPYC).", "PBEsol+U relaxation (30 atoms, 16 k-points, spin-polarised, 5 steps): 19 s on 16 vCPUs (AMD EPYC).", "PBEsol+U single point with band energies, 2 runs (30 atoms, 112 k-points, spin-polarised): 63 s (bands at 35 k-points) and 85 s (bands at 51 k-points) on 16 vCPUs (AMD EPYC).", "PBEsol+U DFPT permittivity and Born charges with their ground state (30 atoms, 16 k-points, further k-points of its own for the field's response, spin-polarised): 62 s on 16 vCPUs (AMD EPYC).", "phonopy, phonon spectrum and thermal properties from given force constants (30 atoms): 6 s on 4 vCPUs (AMD EPYC).", "phonopy, phonon density of states from given force constants (30 atoms): 4 s on 4 vCPUs (AMD EPYC).", "phonopy, phonon dispersion from given force constants (30 atoms): 3 s on 4 vCPUs (AMD EPYC).", "Together these used 107 vCPU-hours."]}}